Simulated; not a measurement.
{"formula": "PdBe", "space_group": "Pm-3m", "property": "surface energy and work function", "of": {"face": "(1 0 0)", "termination": "half a plane of Be, with Pd at 1.41 Å beneath it as cut"}, "method": {"name": "r²SCAN on a slab", "program": "dft", "known_error": "In our r²SCAN tests, work functions were 0.2 eV too low on average and up to 0.7 (37 faces of 16 crystals), and five elements' mean surface energies within 21% of measurement; compounds' are untested."}, "notes": ["The surface stress is rough: in our test on one face of a metal, it went from 0.8 to 1.9 N/m with the mesh and the thickness.", "The cut leaves half of one plane on each side, and a face that ends in a whole plane can have very different values.", "The cut breaks 50.6 Pd–Be (2.44 Å), 25.3 Be–Be (2.81 Å) and 12.6 Pd–Pd (2.81 Å) bonds per nm², for the two new faces together.", "The slab is bare and stoichiometric. A learned potential (PET-OMat) chose its cut and starting positions, from which r²SCAN relaxed it. A reconstruction may have been missed, and no other thickness was tried."], "structure": {"cell": {"a": 2.812}, "sites": [["Pd", "1a", 0, 0, 0], ["Be", "1b", 0.5, 0.5, 0.5]], "relaxed_in": "r²SCAN", "starting_structure": "a measured one from the Crystallography Open Database", "slab": {"atoms": 24, "thickness_A": 16.9, "surface_cell": {"a": 2.81, "b": 5.62, "gamma": 90.0}}}, "values": {"surface_energy_J_per_m2": 1.86, "work_function_eV": 4.4, "tensile_surface_stress_averaged_over_directions_N_per_m": 2.6, "outer_atoms_move_out_from_slab_middle_A": {"Be": -0.33}}, "ground_state": {"method": "r²SCAN", "program": "dft", "energy_above_hull_meV_per_atom": 0, "magnetic_order": "none"}, "notes_on_the_results": {"notes": ["Another cut of this face gives 2.06 J/m², as the mean of its two sides."]}, "run_times": {"this_property": ["The learned potential PET-OMat, first guess at the structure, which DFT may not use (2 atoms): 8 s on 4 vCPUs (AMD EPYC).", "The learned potential PET-OMat, screening and relaxations of candidate slabs, 3 runs (at most 112 atoms): from 16 s (1 face) to 43 s (7 faces) on 16 vCPUs (Intel Xeon), summing to 76 s.", "r²SCAN relaxation in a fixed cell, 2 runs (cell with vacuum): 18 s (16 atoms, 130 k-points, 5 steps) and 47 s (24 atoms, 91 k-points, 4 steps) on 4 vCPUs.", "r²SCAN single point, 4 runs: from 13 s (4 atoms, 4,800 k-points) to 1.7 min (16 atoms, 280 k-points, cell with vacuum) on 4 vCPUs, summing to 3.3 min.", "r²SCAN relaxation in a fixed cell, 3 runs (cell with vacuum): from 11 s (12 atoms, 169 k-points, 4 steps) to 57 s (40 atoms, 60 k-points, 5 steps) on 16 vCPUs (AMD EPYC), summing to 83 s.", "r²SCAN single point, 4 runs: from 10 s (2 atoms, 9,600 k-points) to 43 s (4 atoms, 4,480 k-points) on 4 vCPUs (AMD EPYC), summing to 1.8 min.", "r²SCAN single point, 2 runs (cell with vacuum): 21 s (20 atoms, 196 k-points) and 55 s (40 atoms, 112 k-points) on 16 vCPUs (AMD EPYC).", "Together these used 88 vCPU-minutes.", "These runs were for 5 cuts of its faces together."]}}